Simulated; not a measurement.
{"formula": "CuGaF5", "space_group": "Immm", "property": "band gap and magnetic moments under pressure", "method": {"name": "r²SCAN, from cells of slightly less and more volume with the shape and atoms relaxed, at 0 K", "program": "dft", "known_error": "In our tests of r²SCAN on nine mostly stiff crystals without moments, the gap's dE/d ln V was on average 1.0 eV from the measured one and its dE/dP 7 meV per GPa, though a soft crystal's error per GPa can be many times that, and those tests say nothing of a magnet's slopes."}, "notes": ["The remaining notes are on the crystal's structure and ground state.", "r²SCAN can choose the wrong magnetic order, or give one to a crystal that really has none."], "caution": "Some of these results are doubtful; see the notes after them.", "structure": {"cell": {"a": 3.698, "b": 6.223, "c": 7.455}, "sites": [["Cu", "2a", 0, 0, 0], ["Ga", "2c", 0.5, 0.5, 0], ["F", "2d", 0.5, 0, 0.5], ["F", "4h", 0, 0.3009, 0.5], ["F", "4i", 0, 0, 0.2457]], "relaxed_in": "r²SCAN", "starting_structure": "a calculated one from the Alexandria database"}, "values": {"gap_slope_with_pressure_meV_per_GPa": null, "gap_slope_with_log_volume_eV": null, "least_direct_gap_slope_with_log_volume_eV": null, "log_moment_slope_with_log_volume": null, "hydrostatic_bulk_modulus_GPa": null}, "ground_state": {"method": "r²SCAN", "program": "dft", "energy_above_hull_meV_per_atom": 62, "band_gap_eV": 1.47, "magnetic_order": "antiferromagnetic"}, "notes_on_the_results": {"notes": ["Under pressure the cell has a strain that costs next to nothing, so no slope is given.", "A small strain leads to a lower energy, so the structure may be unstable, and these results are for it with its symmetry kept.", "The remaining notes are on the crystal's structure and ground state.", "Without a U, the gap in r²SCAN of a compound with moments on an open d shell can be several times too narrow."]}, "run_times": {"this_property": ["r²SCAN relaxation in a fixed cell, 5 runs (14 atoms, 243 k-points, spin-polarised): from 17 s (3 steps) to 26 s (5 steps) on 16 vCPUs (AMD EPYC), summing to 1.7 min."]}}